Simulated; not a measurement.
{"formula": "Zn2In2S5", "space_group": "R3m", "property": "an insulator's quasiparticle gap, as photoemission measures it", "method": {"name": "a repeat of G₀W₀, starting from the crystal as relaxed in r²SCAN+rVV10", "program": "VASP 6.6.1", "settings": {"start": "r²SCAN"}, "as_run": ["G₀W₀ was repeated only on a coarser k-mesh and with the smaller bases, with no estimate of the repeat's own error. The corrections for finer meshes and for the largest basis are our DFT code's in both results, and are unchecked."], "by_quantity": ["band gap, least direct gap: G₀W₀ from r²SCAN"], "the_first_calculation_in_general": "One step of many-body perturbation theory corrects a starting functional's band edges for screened exchange and correlation. Excitons, phonons and spin–orbit coupling, which usually lower absorption edges, are left out. Started from r²SCAN it averaged 0.1 eV above 24 simple solids' measured gaps, and started from HSE06 0.3, scattering by 0.2. From r²SCAN, shallow filled d levels left gaps too narrow, by 1.4 eV in CuCl and 0.5 in ZnO, probably partly because our basis is incomplete. Our DFT code calculates the quasiparticle levels. Our own scripts extrapolate them in plane waves and k-points, interpolate the corrections onto the crystal's denser bands, and for heavy atoms may estimate spin–orbit coupling from its effect in r²SCAN."}, "notes": ["VASP repeated G₀W₀ from r²SCAN on the ground state's structure, with its own PAW files, on 4 k-points. VASP also repeated the runs that extrapolate the basis, up to a cutoff of 165 eV in the screening, on a coarse mesh. The corrections for finer meshes and higher cutoffs are our DFT code's."], "caution": "Some of these results are doubtful; see the notes after them.", "values": {"band_gap_by_G₀W₀_from_r²SCAN_in_eV": 1.27, "least_direct_gap_by_G₀W₀_from_r²SCAN_in_eV": 1.27, "excess_of_the_least_direct_gap_over_the_band_gap_by_G₀W₀_from_r²SCAN_in_eV": 0}, "structure": {"cell": {"a": 3.864, "c": 45.492}, "sites": [["Zn", "3a", 0, 0, 0], ["Zn", "3a", 0, 0, 0.1691], ["In", "3a", 0, 0, 0.407], ["In", "3a", 0, 0, 0.585], ["S", "3a", 0, 0, 0.0961], ["S", "3a", 0, 0, 0.2233], ["S", "3a", 0, 0, 0.3522], ["S", "3a", 0, 0, 0.4886], ["S", "3a", 0, 0, 0.951]], "relaxed_in": "r²SCAN+rVV10", "starting_structure": "a calculated one from the Materials Project"}, "notes_on_the_results": {"notes": ["Band gap by G₀W₀: 1.27 eV with VASP's runs in place of those of our DFT code, against 1.10 from our DFT code alone.", "G₀W₀ was repeated only on a coarser k-mesh and with the smaller bases, with no estimate of the repeat's own error. The corrections for finer meshes and for the largest basis are our DFT code's in both results, and are unchecked."]}, "run_times": {"this_calculation": ["VASP, G₀W₀@r²SCAN quasiparticle energies with their ground state, 3 runs (9 atoms, 4 k-points): from 2.6 min (496 bands, 100 eV screening cutoff) to 4.3 min (992 bands, 165 eV screening cutoff) on 16 vCPUs (AMD EPYC), summing to 10 min."]}}